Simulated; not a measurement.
{"formula": "Sr2AuIn6", "space_group": "P-3m1", "property": "relaxed structure and formation energy", "method": {"name": "r²SCAN", "program": "dft", "known_error": "On alloys and other crystals with few anions or none in our tests, it missed measured formation enthalpies by 0.05 eV per atom and volumes by 1.5% on average. Its competing phases and elements may have used any of our builds. Put on one zero, their energies agreed within 0.13 meV per atom in nine of ten, but about one magnetic run in fifty ended in another state."}, "notes": ["A learned potential took the relaxation's first steps, and DFT finished it. No distortion of lower symmetry was looked for, except any that an order of spins or orbitals brings, so the crystal may be unstable against one.", "The values with spin–orbit coupling rest on a further run, with no atom moved. All the others leave it out.", "The hull is built from a list of measured and predicted phases of these elements, in the same method. Most of those were relaxed by a learned potential and then loosely by DFT, which in a few left the potential's cell as it was.", "In our tests the cohesive energies of 22 transition metals missed by 0.4 eV per atom on average, and a compound carries its elements' errors in proportion.", "The states at the Fermi level are averaged over about 0.1 eV.", "The formation energy is relative to fcc Sr (ferromagnetic in r²SCAN, unlike the real metal; the moments lower that metal by about 8 meV per Sr atom), fcc Au and tetragonal In.", "Our list of phases has no other structure of this formula, so none was compared."], "structure": {"cell": {"a": 6.586, "c": 6.46}, "sites": [["Sr", "2d", "1/3", "2/3", 0.1452], ["Au", "1a", 0, 0, 0], ["In", "6i", 0.1732, 0.8268, 0.6784]], "relaxed_in": "r²SCAN", "before_relaxation": {"source": "a calculated one from the Alexandria database", "space_group": "P-3m1", "cell": {"a": 6.669, "c": 6.467}, "sites": [["Sr", "2d", "1/3", "2/3", 0.1492], ["Au", "1a", 0, 0, 0], ["In", "6i", 0.1742, 0.8258, 0.679]]}}, "values": {"formation_energy_eV_per_atom": -0.466, "energy_above_hull_meV_per_atom": 67, "cohesive_energy_eV_per_atom": 2.84, "band_gap_eV": 0.0, "states_at_fermi_level_per_eV_per_atom": 0.45, "unenhanced_sommerfeld_coefficient_mJ_per_K2_per_mol_of_atoms": 1.07, "density_g_per_cm3": 7.26, "volume_Å3_per_atom": 26.97, "magnetic_order": "none", "formation_energy_with_spin_orbit_eV_per_atom": -0.472, "band_gap_with_spin_orbit_eV": 0.0, "states_at_fermi_level_with_spin_orbit_per_eV_per_atom": 0.46, "dimensions_of_bonding": 3, "is_polar": false, "nearest_neighbours_Å": {"Au–In": 2.87, "Sr–In": 3.49}, "neighbours": {"Sr": "12 In (6 at 3.49, 3 at 3.53 and 3 at 3.90 Å) and 3 Au at 3.92 Å", "Au": "6 In at 2.87 Å and 6 Sr at 3.92 Å [distorted icosahedron]", "In": "1 Au at 2.87 Å, 6 In (2 at 3.04, 2 at 3.16 and 2 at 3.42 Å) and 4 Sr (2 at 3.49, 1 at 3.53 and 1 at 3.90 Å)"}, "lowest_mixture_of_other_formulas": [{"formula": "Sr2AuIn7", "space_group": "P4mm", "share_of_atoms": 0.556, "formation_energy_eV_per_atom": -0.49, "structure_is_by_analogy": true}, {"formula": "SrAuIn3", "space_group": "I4mm", "share_of_atoms": 0.278, "formation_energy_eV_per_atom": -0.565, "structure_is_from": "the Materials Project"}, {"formula": "SrIn2", "space_group": "P6_3/mmc", "share_of_atoms": 0.167, "formation_energy_eV_per_atom": -0.621, "structure_is_from": "the Materials Project"}], "energy_above_that_mixture_meV_per_atom": 67}, "notes_on_the_results": {"notes": ["The relaxed crystal is itself among the listed phases, one from Alexandria.", "No moments survive from a start with parallel spins."]}, "run_times": {"relaxation_and_ground_state": ["The learned potential PET-MAD, first guess at the structure, which DFT may not use (9 atoms): 8 s on 4 vCPUs (Intel Xeon).", "r²SCAN single point, 4 runs (9 atoms): from 9 s (144 k-points, light settings) to 20 s (486 k-points) on 4 vCPUs (AMD EPYC), summing to 58 s.", "r²SCAN relaxation, 2 runs (9 atoms): 9 s (180 k-points, 6 steps) and 32 s (486 k-points, 5 steps) on 16 vCPUs.", "r²SCAN single point with band energies (9 atoms, 180 k-points, bands at 126 k-points): 12 s on 16 vCPUs (AMD EPYC).", "r²SCAN single point with density of states (9 atoms, 5×5×5 k-mesh, 10×10×10 k-mesh for the density of states): 9 s on 16 vCPUs (AMD EPYC).", "r²SCAN+SOC single point with density of states (9 atoms, 5×5×5 k-mesh, 10×10×10 k-mesh for the density of states): 28 s on 16 vCPUs (AMD EPYC).", "Together these used 28 vCPU-minutes."]}}